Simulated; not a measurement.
{"material": "amorphous SiO₂/largely crystalline HfO₂ with an oxide layer of 50% Hg and 50% Zr", "family": "dipole layers between amorphous silica and largely crystalline hafnia", "design": {"dopant": "Zr", "codopant": "Hg", "share": 50}, "added_cations_1e14_per_cm2": {"Hg": 3.63, "Zr": 3.63}, "method": "Learned potentials made this structure. NEP89 quenched the two films, and PET-MAD relaxed them, and then, with every mass set to 25 u, melted the middle of the stack at 5000 K, held it at 3200 K for 4.5 ps, cooled it to 1400 K in 9 ps and then to 100 K, and relaxed it. r²SCAN at 500 eV (PAW, Γ point, dipole correction) then relaxed it for up to 12 steps, towards 0.12 eV/Å. Atoms tagged 0 stayed where the potentials put them, and those tagged 2 moved as one body. The undoped stacks' and crystalline oxides' values were calculated beforehand in the DFT code, with the same PAW files. A threshold shift is the vacuum step of a blank, which is the same stack with a layer of HfO₂, less this stack's.", "check_against_measurements": "This method missed its check: for six elements, differences between mean shifts were 0.32 V off, where 0.25 was allowed and predicting no change gives 0.44. That supports a large change's direction, and not its size. The other quantities are unchecked. No measured shift was compared for Hg. No measured shift was compared for Zr.", "limits": "There is no silicon channel, gate metal or fixed charge, and the layer was put at the interface by hand. The potentials have no explicit long-range electrostatics. PET-MAD's energies favour large dipoles more than r²SCAN's do, so it probably exaggerates differences between layers. The slab's free faces can set its gap. The melt's height is fixed by an assumed volume for each oxide, which the added thickness mostly repeats.", "note": "This is one small glass. Its step scatters from glass to glass by 0.6 to 1.2 V, depending on the layer, so only the mean of many is a prediction. A state's shares are as the DFT code divides it among the atoms, and another division would give other shares.", "zero_of_the_shifts": "The blank only adds HfO₂ to HfO₂, which should shift nothing, yet its vacuum step lies 0.26 ± 0.05 V from that of the stack with no layer, for an unknown cause. So the zero of these shifts is unsure by about that much, and those from the blank were mostly more negative than the measured ones.", "left_out_of_the_mean_because": "the gap was under 0.2 eV", "r2SCAN": {"vacuum_step_hafnia_less_silica_eV": -1.898, "slab_gap_eV": 0.073, "highest_filled_state_shares": {"Si": 0.03, "O": 0.93, "Hf": 0.0, "Zr": 0.0, "Hg": 0.04}, "lowest_empty_state_shares": {"Si": 0.0, "O": 0.92, "Hf": 0.02, "Zr": 0.02, "Hg": 0.03}, "threshold_shift_V": -0.184, "largest_force_left_eV_per_angstrom": 0.88, "dopants": {"Hg": {"effective_coordination_number": 1.6, "oxygen_bond_angstrom": 2.084, "share_of_its_oxygens_on_Si": 0.5, "share_of_its_oxygens_on_Hf": 0.33}, "Zr": {"effective_coordination_number": 5.29, "oxygen_bond_angstrom": 2.076, "share_of_its_oxygens_on_Si": 0.26, "share_of_its_oxygens_on_Hf": 0.58}}, "Si_O_Si_bridges": 43, "oxygens_on_one_Si": 10, "O_O_bonds": 0}, "structure_from_the_learned_potentials": {"cell_angstrom": [10.5, 10.5, 29.0], "elements": "Si Si Si O O Si O Si O O O O O Si O Si O Si O O O Si O O Si O O O O O Si Si Si O Si Si O Si O O O O Si O Si O O O O O Si Si O O O Si Si O O O Si O O Si O O O O O O O O Hf O O O Hf O O O O O O O O O O O Hf Hf O O O O Hf O Hf Hf Hf Hf Hf O O O O Hf O Hf O Hf Hf O O O O Hf O O Hf O Hf Hf Hf O O Hf Hf O Hf Hf O O O O Hf O O O O O O O O O Zr O O O Zr Hg O Hg Hg O O Zr O O O O O O Zr Hg", "tags": "10000010011110101010001000001111110011000001101000111111111011110110100012221221221222211111122111212121121212221121112221122111221221211122122111111111111111111111", "positions_angstrom": [[5.633, 8.996, 11.792], [4.351, 6.326, 8.668], [2.448, 8.462, 7.819], [2.838, 4.144, 5.979], [7.627, 9.33, 5.121], [5.653, 1.527, 7.568], [5.103, 0.827, 8.879], [7.677, 0.293, 5.815], [6.146, 0.677, 6.249], [0.557, 4.676, 12.458], [7.157, 8.384, 11.498], [3.938, 6.328, 10.203], [5.752, 10.465, 12.518], [7.079, 5.138, 5.921], [10.484, 1.627, 13.862], [1.261, 4.443, 6.228], [2.042, 4.136, 10.338], [0.442, 7.311, 6.169], [4.897, 9.229, 10.36], [1.574, 8.473, 6.435], [0.241, 3.421, 5.427], [9.214, 2.897, 5.744], [1.23, 7.147, 13.017], [8.537, 1.519, 5.084], [8.112, 7.9, 5.751], [5.745, 7.101, 8.509], [7.882, 7.853, 7.372], [10.353, 6.924, 7.62], [10.029, 3.592, 9.828], [0.695, 1.409, 10.877], [0.127, 7.461, 9.156], [9.832, 2.167, 10.538], [8.417, 7.504, 10.957], [0.414, 6.064, 9.898], [7.291, 6.694, 8.361], [4.309, 4.074, 6.657], [8.39, 3.206, 14.19], [8.979, 1.945, 13.386], [3.362, 9.729, 8.167], [4.557, 2.524, 6.969], [8.149, 4.062, 5.359], [8.451, 0.153, 7.233], [8.473, 1.536, 8.102], [9.521, 8.288, 10.027], [4.056, 10.322, 9.534], [7.405, 5.312, 7.513], [1.406, 8.431, 9.067], [3.285, 7.091, 7.733], [7.002, 2.208, 8.171], [9.685, 7.836, 5.317], [6.483, 0.434, 13.904], [10.478, 6.148, 12.991], [7.868, 6.439, 9.834], [3.136, 5.192, 12.669], [1.791, 0.546, 15.553], [0.912, 0.338, 14.164], [2.091, 1.235, 11.658], [9.029, 1.185, 9.548], [1.906, 0.171, 12.88], [4.376, 4.826, 8.092], [2.07, 4.221, 11.989], [4.722, 7.998, 12.662], [2.478, 2.66, 12.344], [0.766, 4.555, 9.44], [0.984, 4.418, 7.848], [3.112, 0.63, 10.565], [8.065, 0.624, 13.526], [9.368, 2.627, 7.342], [0.134, 9.547, 14.68], [7.318, 6.586, 5.186], [1.026, 5.926, 5.591], [5.529, 4.662, 5.731], [1.477, 9.788, 19.703], [3.915, 6.236, 22.093], [6.402, 0.989, 23.852], [3.915, 9.735, 22.095], [9.242, 4.31, 18.819], [6.444, 6.236, 21.895], [1.197, 6.232, 21.916], [5.265, 4.532, 20.254], [6.401, 4.487, 23.85], [3.602, 0.982, 23.913], [6.411, 4.781, 15.642], [8.842, 7.984, 23.916], [1.156, 4.482, 23.872], [6.402, 7.992, 23.845], [9.171, 2.729, 22.101], [8.34, 1.126, 16.618], [6.491, 9.674, 19.836], [6.585, 6.214, 19.682], [9.168, 6.686, 12.118], [0.375, 2.652, 18.251], [8.296, 6.198, 18.367], [6.444, 9.743, 21.891], [2.454, 6.233, 23.496], [8.113, 10.052, 18.696], [1.581, 6.092, 19.739], [0.082, 5.525, 16.227], [10.289, 0.98, 22.396], [9.551, 1.119, 18.348], [7.695, 9.734, 23.48], [0.005, 7.954, 20.087], [1.198, 9.734, 21.915], [4.337, 6.15, 14.967], [3.834, 3.461, 17.153], [2.453, 2.731, 23.495], [9.064, 4.096, 16.755], [10.286, 4.48, 22.398], [7.686, 7.968, 19.971], [7.694, 6.233, 23.482], [2.453, 9.733, 23.496], [9.171, 9.732, 22.099], [2.581, 8.015, 20.07], [5.329, 6.48, 18.029], [6.446, 2.732, 21.893], [1.586, 2.708, 19.87], [5.653, 1.014, 20.23], [0.319, 5.547, 18.291], [7.694, 2.73, 23.482], [3.602, 7.983, 23.912], [5.033, 4.485, 22.376], [6.386, 2.909, 19.728], [9.182, 8.066, 18.525], [1.199, 2.727, 21.914], [3.917, 2.734, 22.097], [1.251, 8.994, 16.303], [7.026, 10.059, 16.713], [2.557, 0.981, 19.758], [5.032, 7.987, 22.374], [5.034, 0.985, 22.376], [5.536, 9.563, 18.014], [1.158, 7.984, 23.873], [8.84, 4.48, 23.914], [6.31, 9.693, 14.934], [10.287, 7.983, 22.398], [2.578, 4.402, 19.839], [10.497, 0.85, 20.247], [2.646, 8.167, 15.28], [1.158, 0.985, 23.873], [8.844, 0.98, 23.914], [2.586, 9.422, 17.892], [9.172, 6.232, 22.104], [3.601, 4.484, 23.911], [5.208, 8.049, 20.234], [3.806, 5.347, 16.659], [0.05, 4.381, 20.384], [6.304, 2.798, 17.76], [7.961, 8.349, 16.714], [7.258, 3.033, 16.044], [2.901, 2.012, 16.293], [2.753, 6.53, 18.013], [5.282, 5.445, 11.492], [7.136, 6.611, 15.993], [0.098, 9.818, 18.068], [6.078, 1.752, 14.778], [3.957, 8.068, 18.542], [10.494, 7.506, 16.812], [1.898, 5.077, 15.827], [7.681, 4.554, 20.067], [8.931, 2.4, 11.838], [8.375, 2.376, 19.287], [9.797, 5.914, 14.441], [3.187, 7.09, 13.664], [7.038, 4.423, 12.988]]}, "structure_after_r2SCAN": {"cell_angstrom": [10.5, 10.5, 29.0], "elements": "Si Si Si O O Si O Si O O O O O Si O Si O Si O O O Si O O Si O O O O O Si Si Si O Si Si O Si O O O O Si O Si O O O O O Si Si O O O Si Si O O O Si O O Si O O O O O O O O Hf O O O Hf O O O O O O O O O O O Hf Hf O O O O Hf O Hf Hf Hf Hf Hf O O O O Hf O Hf O Hf Hf O O O O Hf O O Hf O Hf Hf Hf O O Hf Hf O Hf Hf O O O O Hf O O O O O O O O O Zr O O O Zr Hg O Hg Hg O O Zr O O O O O O Zr Hg", "tags": "10000010011110101010001000001111110011000001101000111111111011110110100012221221221222211111122111212121121212221121112221122111221221211122122111111111111111111111", "positions_angstrom": [[5.67, 8.826, 11.75], [4.351, 6.326, 8.668], [2.448, 8.462, 7.819], [2.838, 4.144, 5.979], [7.627, 9.33, 5.121], [5.653, 1.527, 7.568], [5.098, 0.83, 8.894], [7.677, 0.293, 5.815], [6.146, 0.677, 6.249], [0.632, 4.489, 12.37], [7.199, 8.209, 11.556], [3.957, 6.289, 10.217], [5.764, 10.264, 12.533], [7.079, 5.138, 5.921], [10.48, 1.441, 14.002], [1.261, 4.443, 6.228], [2.159, 4.038, 10.297], [0.442, 7.311, 6.169], [4.996, 9.143, 10.306], [1.574, 8.473, 6.435], [0.241, 3.421, 5.427], [9.214, 2.897, 5.744], [1.288, 6.969, 12.892], [8.537, 1.519, 5.084], [8.112, 7.9, 5.751], [5.745, 7.101, 8.509], [7.882, 7.853, 7.372], [10.353, 6.924, 7.62], [10.158, 3.467, 9.876], [0.714, 1.194, 10.905], [0.17, 7.386, 9.169], [9.9, 2.037, 10.545], [8.466, 7.347, 10.995], [0.479, 5.981, 9.903], [7.291, 6.694, 8.361], [4.309, 4.074, 6.657], [8.313, 2.954, 14.175], [9.011, 1.719, 13.396], [3.362, 9.729, 8.167], [4.557, 2.524, 6.969], [8.149, 4.062, 5.359], [8.451, 0.153, 7.233], [8.473, 1.536, 8.102], [9.578, 8.16, 10.114], [4.112, 10.253, 9.531], [7.405, 5.312, 7.513], [1.429, 8.384, 9.087], [3.285, 7.091, 7.733], [7.002, 2.208, 8.171], [9.685, 7.836, 5.317], [6.551, 0.132, 13.901], [10.555, 5.934, 12.942], [7.881, 6.366, 9.823], [3.212, 4.982, 12.694], [1.786, 0.3, 15.682], [0.927, 0.148, 14.264], [2.106, 1.038, 11.699], [9.02, 1.144, 9.547], [1.911, 0.024, 12.971], [4.376, 4.826, 8.092], [2.149, 4.037, 11.942], [4.735, 7.816, 12.599], [2.508, 2.484, 12.324], [0.844, 4.474, 9.443], [0.984, 4.418, 7.848], [3.156, 0.437, 10.64], [8.108, 0.39, 13.483], [9.368, 2.627, 7.342], [0.119, 9.35, 14.74], [7.318, 6.586, 5.186], [1.026, 5.926, 5.591], [5.529, 4.662, 5.731], [1.389, 9.278, 19.72], [3.843, 5.751, 22.109], [6.33, 0.505, 23.868], [3.843, 9.251, 22.111], [9.175, 3.873, 18.812], [6.372, 5.752, 21.912], [1.125, 5.747, 21.933], [5.185, 4.067, 20.252], [6.329, 4.003, 23.866], [3.53, 0.498, 23.929], [6.266, 4.422, 15.708], [8.77, 7.499, 23.932], [1.084, 3.998, 23.889], [6.33, 7.508, 23.862], [9.099, 2.244, 22.117], [8.245, 0.732, 16.618], [6.424, 9.191, 19.852], [6.537, 5.736, 19.732], [9.193, 6.474, 12.158], [0.211, 2.233, 18.262], [8.207, 5.722, 18.38], [6.372, 9.258, 21.908], [2.382, 5.748, 23.512], [8.042, 9.599, 18.694], [1.552, 5.574, 19.753], [0.198, 5.017, 16.244], [10.217, 0.496, 22.412], [9.471, 0.636, 18.312], [7.623, 9.25, 23.496], [-0.056, 7.518, 20.09], [1.126, 9.25, 21.931], [4.221, 5.999, 15.126], [4.499, 2.876, 17.028], [2.381, 2.247, 23.512], [9.034, 3.738, 16.695], [10.214, 3.996, 22.414], [7.637, 7.501, 19.967], [7.622, 5.749, 23.499], [2.381, 9.249, 23.513], [9.099, 9.247, 22.115], [2.518, 7.513, 20.058], [5.312, 5.987, 18.038], [6.374, 2.248, 21.909], [1.435, 2.214, 19.89], [5.579, 0.534, 20.233], [0.235, 5.15, 18.304], [7.622, 2.246, 23.498], [3.53, 7.498, 23.928], [4.961, 4.001, 22.393], [6.284, 2.451, 19.84], [9.132, 7.563, 18.546], [1.127, 2.243, 21.93], [3.845, 2.25, 22.113], [1.167, 8.604, 16.302], [6.994, 9.609, 16.728], [2.42, 0.496, 19.734], [4.96, 7.502, 22.39], [4.962, 0.501, 22.392], [5.491, 9.063, 17.998], [1.086, 7.5, 23.889], [8.768, 3.996, 23.93], [6.41, 9.358, 14.887], [10.215, 7.499, 22.414], [2.487, 3.852, 19.698], [10.37, 0.405, 20.234], [2.596, 7.882, 15.172], [1.086, 0.5, 23.889], [8.772, 0.495, 23.931], [2.512, 8.916, 17.891], [9.1, 5.748, 22.12], [3.529, 4.0, 23.927], [5.149, 7.565, 20.235], [3.945, 4.882, 16.689], [-0.028, 3.909, 20.38], [6.209, 2.332, 17.763], [7.978, 7.922, 16.697], [7.241, 2.7, 15.964], [3.134, 1.596, 16.343], [2.768, 5.999, 18.001], [5.354, 5.283, 11.333], [7.096, 6.226, 15.996], [0.022, 9.359, 18.036], [6.088, 1.422, 14.793], [3.9, 7.582, 18.545], [10.546, 7.027, 16.772], [2.049, 4.312, 16.06], [7.63, 4.066, 20.1], [9.033, 2.259, 11.883], [8.167, 1.922, 19.135], [10.088, 5.58, 14.452], [3.215, 6.877, 13.549], [7.084, 4.125, 12.77]]}, "run_times": ["melt and quench of 2 cells with the learned potential PET-MAD, 64 runs (164 atoms): 2,432 to 6,068 s each on 4 vCPUs (AMD EPYC, Intel Xeon).", "r²SCAN relaxation, 117 runs (164 atoms): 139 to 2,108 s each on 16 vCPUs (AMD EPYC, Intel Xeon).", "HSE06 single point, 2 runs (164 atoms): 415 to 482 s each on 16 vCPUs (AMD EPYC)."]}